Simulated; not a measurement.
{"formula": "LaIrPtSn2", "space_group": "P4/nmm", "property": "Bader charges", "method": {"name": "r²SCAN, with Bader's analysis of the density", "program": "our DFT code", "known_error": "In our tests on over 100 crystals, our DFT code's and VASP's mean charges of an element differed by 0.01 e in the median, and by about 0.3 e at most, in perchlorates, where our DFT code's match a calculation with all the electrons."}, "notes": ["Sites are numbered by element in the order of the structure's list, and are given only where an element's atoms differ by 0.05 e or more.", "A Bader charge is not an oxidation state: in a salt it's usually smaller, and in an alloy it also counts how the atoms share the space.", "Our own script averages the atoms' charges, and gives any maximum of the density on a bond between two like atoms of a non-metal or metalloid to those atoms.", "Electrons between the atoms, as in an electride, count as an atom's unless the density has a maximum there.", "The values leave out spin–orbit coupling."], "caution": "The crystal's structure or ground state is in some doubt; see the notes after the results.", "values": {"mean_charges_e": {"La": 1.66, "Ir": -1.56, "Pt": -1.09, "Sn": 0.5}, "charges_of_unlike_sites_e": {"Sn1": 0.46, "Sn2": 0.53}, "mean_basin_volumes_Å3": {"La": 22.6, "Ir": 26.5, "Pt": 24.4, "Sn": 19.4}}, "structure": {"origin_choice": 2, "cell": {"a": 4.617, "c": 10.533}, "sites": [["La", "2c", 0.25, 0.25, 0.2504], ["Ir", "2c", 0.25, 0.25, 0.6273], ["Pt", "2a", 0.75, 0.25, 0], ["Sn", "2b", 0.75, 0.25, 0.5], ["Sn", "2c", 0.25, 0.25, 0.8714]], "relaxed_in": "r²SCAN", "starting_structure": "a calculated one from the Open Quantum Materials Database"}, "ground_state": {"method": "r²SCAN", "program": "our DFT code", "energy_above_hull_meV_per_atom": 23, "magnetic_order": "none"}, "notes_on_the_results": {"notes": ["The remaining notes are on the crystal's structure and ground state.", "The crystal lies 23 meV per atom above another structure of this formula, one from our own calculations in space group P4/nmm too but with its atoms arranged differently."]}, "run_times": {"this_property": ["Our DFT code, r²SCAN single point with Bader charges (10 atoms, 384 k-points): 32 s on 4 vCPUs (AMD EPYC)."]}}